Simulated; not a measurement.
{"formula": "SrZnOS", "space_group": "Cmc2_1", "property": "Pockels effect", "method": {"name": "r²SCAN perturbation theory for χ⁽²⁾, the Raman tensors, the Born charges and the vibrations at Γ, in a clamped cell at 0 K and at low optical frequency", "program": "The DFT code, with our own scripts for combining those by Veithen, Gonze and Ghosez's formula", "known_error": "In our tests on ten bulk crystals with gaps over 1.5 eV in r²SCAN, a main entry was typically 16% from the measured one and 0.6 to 1.3 times it, but three or four times off against films of AlN and GaN, and other entries were rougher."}, "notes": ["r is in Voigt's notation, with x, y and z along a, b and c. Symmetry gives the entries that aren't listed, and all change sign in the inverted crystal.", "Each largest value is over all polarisations of the light and directions of the field. The field's sense, which isn't given, is the one that makes r positive, and its parts' signs follow that.", "A field E changes the refractive index n by −n³rE/2.", "r²SCAN can make the gap of an oxide of Zn far too narrow and the electrons' response too large, as in our tests it made ZnO's d₃₃ three times what Zu et al. (arXiv:2304.14532) measured.", "The remaining notes are on the crystal's structure and ground state.", "The gap in r²SCAN is typically 20 to 30% too narrow, by our tests."], "values": {"largest_r_pm_per_V": 1.42, "largest_n3r_pm_per_V": 11.3, "largest_n3r_over_the_permittivity_along_the_field_pm_per_V": 1.4, "of_the_largest_r": {"light_polarised": "along c", "field": "along c", "electrons_part_pm_per_V": 0.56, "ions_part_pm_per_V": 0.86, "clamped_permittivity_along_the_field": 8.08, "vibrations_that_give_most": [{"frequency_cm-1": 256, "part_pm_per_V": 0.62, "kinetic_energy": "66% on S and 28% on Zn"}, {"frequency_cm-1": 223, "part_pm_per_V": 0.34, "kinetic_energy": "61% on S, 22% on Zn and 17% on Sr"}]}, "r_pm_per_V": {"r33": -1.42, "r23": -0.9, "r51": 0.7, "r13": 0.39, "r42": -0.26}, "electrons_parts_pm_per_V": {"r33": -0.56, "r23": 0.07, "r51": 0.2, "r13": 0.17, "r42": 0.07}, "ions_parts_pm_per_V": {"r33": -0.86, "r23": -0.97, "r51": 0.5, "r13": 0.22, "r42": -0.33}, "refractive_indices_for_light_polarised": {"along a": 2.161, "along b": 2.013, "along c": 2.0}}, "structure": {"cell": {"a": 3.917, "b": 13.339, "c": 5.969}, "sites": [["Sr", "4a", 0, 0.1511, 0], ["Zn", "4a", 0, 0.4325, 0.076], ["O", "4a", 0, 0.4454, 0.4052], ["S", "4a", 0, 0.1664, 0.4978]], "relaxed_in": "r²SCAN", "starting_structure": "a calculated one from the Open Quantum Materials Database"}, "ground_state": {"method": "r²SCAN", "program": "dft", "energy_above_hull_meV_per_atom": 9, "magnetic_order": "none"}, "notes_on_the_results": {"notes": ["The electrons' response keeps r²SCAN's own gap, which is about 3.1 eV on its k-mesh, though a mesh can miss the band edges. The cell is clamped, as above its acoustic resonances, so the part that a piezoelectric strain adds is left out.", "The product n³r is largest for about the same light and field as r.", "The ratio of n³r to the clamped permittivity along the field is largest for about the same light and field as r.", "The remaining notes are on the crystal's structure and ground state.", "The crystal lies 9 meV per atom above another structure of this formula, one from OQMD in space group P6_3mc."]}, "run_times": {"this_property": ["r²SCAN DFPT Raman tensors and χ⁽²⁾ with their ground state (8 atoms, 48 k-points, 700-point k-mesh for the density and further k-points of its own for the field's response): 1.7 min on 16 vCPUs (AMD EPYC).", "r²SCAN DFPT Γ-point phonons, permittivity and Born charges with their ground state (8 atoms, 60 k-points, further k-points of its own for the field's response): 18 s on 16 vCPUs (AMD EPYC).", "Together these used 33 vCPU-minutes."]}}